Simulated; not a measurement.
{"formula": "Y3Pd2", "space_group": "R-3", "property": "Bader charges", "method": {"name": "r²SCAN, with Bader's analysis of an all-electron density by linearised augmented plane waves (LAPW), on the structure that was relaxed by PAW", "program": "The DFT code, after a first analysis in the DFT code", "known_error": "LAPW is used since a first analysis by PAW showed a very flat density between the atoms. There a small change of the density can create, remove or multiply the electrons outside the atoms, and the DFT code warns that even a small error or strain can change an atom's charge by over 1 e. We give no figure for LAPW's own error, and these values are for one functional, one volume and one k-mesh, and for its default basis. A larger basis can still change or remove a faint maximum."}, "notes": ["Sites are numbered by element in the order of the structure's list, and are given only where an element's atoms differ by 0.05 e or more.", "A Bader charge is not an oxidation state: in a salt it's usually smaller, and in an alloy it also counts how the atoms share the space.", "Our own script averages the atoms' charges, and gives any maximum of the density on a bond between two like atoms of a non-metal or metalloid to those atoms.", "Electrons between the atoms, as in an electride, count as an atom's unless the density has a maximum there."], "caution": "The crystal's structure or ground state is in some doubt; see the notes after the results.", "structure": {"cell": {"a": 8.775, "c": 16.549}, "sites": [["Y", "3a", 0, 0, 0], ["Y", "6c", 0, 0, 0.205], ["Y", "18f", 0.0146, 0.2512, 0.5925], ["Pd", "18f", 0.0211, 0.6104, 0.5684]], "relaxed_in": "r²SCAN", "starting_structure": "a calculated one from the Materials Project"}, "values": {"mean_charges_e": {"Y": 1.42, "Pd": -2.1}, "charges_of_unlike_sites_e": {"Y1": 1.48, "Y2": 1.43, "Y3": 1.4}, "mean_basin_volumes_Å3": {"Y": 19.2, "Pd": 32.2}, "electrons_outside_the_atoms_per_formula_unit": 0.05}, "ground_state": {"method": "r²SCAN", "program": "dft", "energy_above_hull_meV_per_atom": 13, "magnetic_order": "none"}, "notes_on_the_results": {"notes": ["The density has maxima away from the nuclei, whose 0.05 electrons per formula unit belong to no atom.", "Those maxima are faint: on the way to a nearby nucleus the density falls by at most 0.062%. The charges of a formula unit's atoms add up to the electrons outside the atoms, and so depend on them too.", "No other run in this record confirms LAPW's figures.", "The remaining notes are on the crystal's structure and ground state.", "Learned potentials relaxed some other structures of this formula and put them higher, and DFT didn't calculate them, so one may still be lower."]}, "run_times": {"this_property": ["r²SCAN single point with Bader charges (15 atoms, 324 k-points): 14 s on 16 vCPUs (AMD EPYC).", "r²SCAN all-electron LAPW single point with Bader charges (15 atoms, 324 k-points): 6.3 min on 4 vCPUs (Intel Xeon).", "Together these used 29 vCPU-minutes."]}}